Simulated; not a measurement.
{"formula": "Ti3CN2", "space_group": "Immm", "property": "surface energy and work function", "of": {"face": "(0 0 1)", "termination": "TiN, with TiC at 1.49 Å beneath it as cut"}, "method": {"name": "r²SCAN on a slab", "program": "dft", "known_error": "In our r²SCAN tests, work functions were 0.2 eV too low on average and up to 0.7 (37 faces of 16 crystals), and five elements' mean surface energies within 21% of measurement; compounds' are untested."}, "notes": ["The surface stress is rough: in our test on one face of a metal, it went from 0.8 to 1.9 N/m with the mesh and the thickness.", "The cut breaks 46.8 Ti–Ti (3.04 Å) and 31.2 Ti–N (2.15 Å) bonds per nm², for the two new faces together.", "The slab is bare and stoichiometric. A learned potential (PET-OMat) chose its cut and starting positions, from which r²SCAN relaxed it. A reconstruction may have been missed, and no other thickness was tried."], "values": {"surface_energy_J_per_m2": 2.86, "work_function_eV": 2.79, "tensile_surface_stress_averaged_over_directions_N_per_m": 1.3, "outer_atoms_move_out_from_slab_middle_A": {"Ti": -0.12, "N": -0.06}}, "structure": {"cell": {"a": 3.014, "b": 4.256, "c": 9.058}, "sites": [["Ti", "2a", 0, 0, 0], ["Ti", "4i", 0, 0, 0.336], ["C", "2d", 0.5, 0, 0.5], ["N", "4j", 0.5, 0, 0.1659]], "relaxed_in": "r²SCAN", "starting_structure": "a calculated one from the Alexandria database", "slab": {"atoms": 18, "thickness_A": 13.6, "surface_cell": {"a": 3.01, "b": 4.26, "gamma": 90.0}}}, "ground_state": {"method": "r²SCAN", "program": "dft", "energy_above_hull_meV_per_atom": 0, "magnetic_order": "none"}, "notes_on_the_results": {"notes": ["Another cut of this face gives 2.57 J/m²."]}, "run_times": {"this_property": ["The learned potential PET-OMat, first guess at the structure, which DFT may not use (6 atoms): 8 s on 4 vCPUs (AMD EPYC).", "The learned potential PET-OMat, screening and relaxations of candidate slabs, 3 runs (at most 112 atoms): from 29 s (1 face) to 2.5 min (14 faces) on 16 vCPUs (AMD EPYC), summing to 3.7 min.", "r²SCAN relaxation in a fixed cell, 5 runs (cell with vacuum): from 12 s (18 atoms, 108 k-points, 4 steps) to 61 s (48 atoms, 42 k-points, 5 steps) on 16 vCPUs (AMD EPYC), summing to 2.8 min.", "r²SCAN single point, 8 runs: from 14 s (18 atoms, 234 k-points, cell with vacuum) to 77 s (48 atoms, 99 k-points, cell with vacuum) on 16 vCPUs (AMD EPYC), summing to 4.5 min.", "r²SCAN single point, 2 runs (6 atoms): 52 s (3,348 k-points) and 54 s (3,366 k-points) on 4 vCPUs (AMD EPYC).", "Together these used 3.0 vCPU-hours.", "These runs were for 5 cuts of its faces together."]}}